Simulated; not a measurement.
{"formula": "RuPdZnAl", "space_group": "F-43m", "property": "plasma frequency and Fermi velocity", "method": {"name": "r²SCAN", "program": "The DFT code and BoltzTraP2 26.3.1", "known_error": "In our tests on 28 metals, its plasma frequencies missed the measured ones by 13% in the median and were mostly too high, most of all in the magnets Fe and FeSn, at 1.7 and 2.6 times the measured."}, "notes": ["BoltzTraP2 interpolated the bands from 145 irreducible k-points. The sums over the Fermi surface are at 300 K, without spin–orbit coupling. The plasma frequency is Drude's, unscreened. All electrons are taken to have one mean free path λ, which isn't calculated. Correlations that make electrons heavier are left out."], "values": {"plasma_frequency_eV": 5.74, "rms_fermi_velocity_1e5_m_per_s": 7.35, "resistivity_times_mean_free_path_1e-16_ohm_m2": 11.4}, "structure": {"cell": {"a": 6.002}, "sites": [["Ru", "4a", 0, 0, 0], ["Pd", "4b", 0.5, 0.5, 0.5], ["Zn", "4c", 0.25, 0.25, 0.25], ["Al", "4d", 0.75, 0.75, 0.75]], "relaxed_in": "r²SCAN", "starting_structure": "a calculated one from the Alexandria database"}, "ground_state": {"method": "r²SCAN", "program": "dft", "energy_above_hull_meV_per_atom": 75, "magnetic_order": "none"}, "notes_on_the_results": {"notes": ["On their own k-mesh, these sums have 0.32 states per eV and atom at the Fermi level."]}, "run_times": {"this_property": ["r²SCAN single point with band energies, 3 runs (4 atoms, 9×9×9 k-mesh): from 5 s (bands at 56 k-points) to 22 s (bands at 320 k-points) on 4 vCPUs, summing to 33 s.", "BoltzTraP2, band interpolation and Boltzmann transport, 2 runs (4 atoms, 4 bands): 9 s (56 irreducible k-points) and 9 s (145 irreducible k-points) on 4 vCPUs (Intel Xeon).", "Together these used 3.4 vCPU-minutes."]}}